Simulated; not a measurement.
{"formula": "C3H10Cl2N2Pd", "space_group": "Pbcm", "property": "electric field gradients and quadrupole couplings", "method": {"name": "r²SCAN+rVV10", "program": "dft", "known_error": "In our tests on 74 crystals, 83 quadrupole couplings of various elements lay typically 10% from the measured ones, and within 25% four times in five, though small ones can be far off."}, "notes": ["The gradients are for atoms at rest. Vzz is the tensor's principal value of largest size. A coupling is the size of eQVzz/h, for the isotope's tabulated quadrupole moment Q (Stone, IAEA, INDC(NDS)-0833, 2021). A site's number counts its element's sites in the structure's order.", "Our tests had no ²H, and no ¹⁴N in a molecule. Where water or a CH₃, NH₃ or NH₄ group turns, a measured coupling is an average, and can be far smaller."], "caution": "Some of these results are doubtful; see the notes after them.", "structure": {"cell": {"a": 8.212, "b": 6.907, "c": 12.716}, "sites": [["N", "8e", 0.1749, 0.0882, 0.1321], ["H", "4d", 0.3839, 0.292, 0.25], ["H", "4d", 0.4552, 0.6225, 0.25], ["H", "8e", 0.1333, 0.0073, 0.0705], ["H", "8e", 0.1645, 0.2311, 0.1111], ["H", "8e", 0.3605, 0.6131, 0.6533], ["H", "8e", 0.4177, 0.0965, 0.0825], ["Pd", "4d", 0.007, 0.0653, 0.25], ["C", "4d", 0.4124, 0.137, 0.25], ["C", "8e", 0.3481, 0.044, 0.1504], ["Cl", "8e", 0.1876, 0.5604, 0.1154]], "relaxed_in": "r²SCAN+rVV10", "starting_structure": "a measured one from the Crystallography Open Database"}, "values": {"sites": {"N": {"Vzz_1e21_V_per_m2": -3.06, "asymmetry": 0.74, "isotope": "14N", "quadrupole_coupling_size_MHz": 1.51, "highest_NQR_line_MHz": 1.42}, "H1": {"Vzz_1e21_V_per_m2": 2.66, "asymmetry": 0.02, "isotope": "2H", "quadrupole_coupling_size_MHz": 0.184, "highest_NQR_line_MHz": 0.139}, "H2": {"Vzz_1e21_V_per_m2": 2.66, "asymmetry": 0.01, "isotope": "2H", "quadrupole_coupling_size_MHz": 0.184, "highest_NQR_line_MHz": 0.138}, "H3": {"Vzz_1e21_V_per_m2": 3.26, "asymmetry": 0.07, "isotope": "2H", "quadrupole_coupling_size_MHz": 0.225, "highest_NQR_line_MHz": 0.173}, "H4": {"Vzz_1e21_V_per_m2": 3.07, "asymmetry": 0.07, "isotope": "2H", "quadrupole_coupling_size_MHz": 0.212, "highest_NQR_line_MHz": 0.163}, "H5": {"Vzz_1e21_V_per_m2": 2.67, "asymmetry": 0.05, "isotope": "2H", "quadrupole_coupling_size_MHz": 0.185, "highest_NQR_line_MHz": 0.141}, "H6": {"Vzz_1e21_V_per_m2": 2.67, "asymmetry": 0.05, "isotope": "2H", "quadrupole_coupling_size_MHz": 0.184, "highest_NQR_line_MHz": 0.141}, "Pd": {"Vzz_1e21_V_per_m2": null}, "C1": {"Vzz_1e21_V_per_m2": -0.87, "asymmetry": 0.97}, "C2": {"Vzz_1e21_V_per_m2": 3.0, "asymmetry": 0.27}, "Cl": {"Vzz_1e21_V_per_m2": 14.5, "asymmetry": 0.2, "Vzz_axis": "towards a neighbouring Pd", "isotope": "35Cl", "quadrupole_coupling_size_MHz": 28.7, "highest_NQR_line_MHz": 14.5}}}, "ground_state": {"method": "r²SCAN+rVV10", "program": "dft", "energy_above_hull_meV_per_atom": 131, "magnetic_order": "none"}, "notes_on_the_results": {"notes": ["In 10²¹ V/m², Vzz comes out as −13.5 (asymmetry 0.03) at Pd. That isn't given as a value, since it's what is left of large parts that cancel, on which our codes have disagreed.", "By Löwdin's projections, Cl's p orbital along the axis of Vzz holds 1.70 electrons, and the two across it 1.93 each on average. These counts move charge from anions to cations, so they compare only between sites with like neighbours, and to about 0.03 electron. In our tests such counts followed large changes of a gradient, but not always those of about 10%.", "Where the asymmetry is near 1, Vzz's sign and axis say little.", "The remaining notes are on the crystal's structure and ground state.", "Its volume ends 7% smaller than in the measured structure from which it began. The calculation leaves out thermal and zero-point expansion.", "In our tests on crystals of molecules, so narrow a gap in r²SCAN+rVV10 was typically 25 to 40% narrower than HSE06's."]}, "run_times": {"this_property": ["r²SCAN+rVV10 single point with electric field gradients (72 atoms, 72 k-points): 21 s on 16 vCPUs (Intel Xeon).", "r²SCAN+rVV10 single point (72 atoms, 72 k-points): 37 s on 16 vCPUs (Intel Xeon).", "Together these used 15 vCPU-minutes."]}}